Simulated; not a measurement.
{"formula": "LuPO4", "space_group": "I4_1/amd", "property": "relaxed structure and ground state", "method": {"name": "vdW-DF2", "program": "VASP 6.6.1", "in_general": "The crystal is relaxed with density functional theory in VASP, a plane-wave PAW code, using vdW-DF2, a nonlocal van der Waals functional, with spin. DFT starts from a learned potential's guess (PET-MAD or PET-OMat) where that lies near the starting structure, and from the starting structure too where the guess goes far. A few collinear magnetic orders are tried wherever a moment survives, and the relaxation keeps the starting symmetry unless such an order lowers it. All this is at 0 K, for perfectly ordered crystals, without zero-point energy, spin–orbit coupling or a Hubbard U. VASP gives the energies, forces and stresses, and our own optimiser moves the atoms and the cell, with the stress corrected for the finite cutoff."}, "structure": {"origin_choice": 2, "cell": {"a": 6.927, "c": 6.107}, "sites": [["Lu", "4a", 0, 0.75, 0.125], ["P", "4b", 0, 0.25, 0.375], ["O", "16h", 0, 0.0744, 0.2135]], "relaxed_in": "vdW-DF2", "starting_structure": "a measured one from the Crystallography Open Database", "before_relaxation": {"space_group": "I4_1/amd", "origin_choice": 2, "cell": {"a": 6.79, "c": 5.956}, "sites": [["Lu", "4a", 0, 0.75, 0.125], ["P", "4b", 0, 0.25, 0.375], ["O", "16h", 0, 0.0723, 0.2163]]}}, "values": {"volume_Å3_per_atom": 12.21, "density_g_per_cm3": 6.12, "formation_energy_eV_per_atom": -3.131, "band_gap_eV": 5.54, "least_direct_gap_eV": 5.54, "magnetic_order": "none"}, "measured": ["Measured at 298 K: a = 6.790 Å and c = 5.956 Å (Patwe et al., American Mineralogist, 2009; COD 9013507). The relaxed volume is 6.7% larger. In the measured cell, the relaxed fractional coordinates put every atom within 0.03 Å of its measured place."], "notes_on_the_results": {"notes": ["Relaxed LuPO₄: space group I4_1/amd, 12 atoms in the primitive cell, 12.21 Å³ per atom, 6.12 g/cm³", "Neighbours: Lu has 8 O (4 at 2.31 and 4 at 2.40 Å) [distorted LuO₈ triangular dodecahedron]. P has 4 O at 1.57 Å. O has 1 P at 1.57 Å and 2 Lu at 2.31 and 2.40 Å. The shortest Lu–Lu distance is 3.79 Å.", "Formation energy: −3.131 eV per atom, from hcp Lu (space group P6_3/mmc), black P (space group Cmce; measured enthalpies usually start from red P or else from white P, which lies higher) and O₂ molecules.", "Magnetism: no moments survive from a start with parallel spins.", "Band gap (vdW-DF2): 5.54 eV, direct, at Γ."]}, "run_times": {"this_calculation": ["VASP, vdW-DF2 single point, 2 runs (12 atoms): 62 s (32 k-points, spin-polarised, light settings) and 65 s (5×5×5 k-mesh) on 16 vCPUs (AMD EPYC).", "The learned potential PET-OMat, finite-difference Hessian to precondition DFT's relaxation (12 atoms): 11 s on 4 vCPUs (Intel Xeon).", "VASP, vdW-DF2 relaxation (12 atoms, 32 k-points, 5 steps): 2.9 min on 16 vCPUs (AMD EPYC).", "VASP, vdW-DF2 single point with band energies (12 atoms, 4×4×4 k-mesh, bands at 78 k-points): 1.9 min on 16 vCPUs (AMD EPYC).", "Together these used 1.8 vCPU-hours."]}}